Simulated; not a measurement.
{"material": "amorphous SiO₂/largely crystalline HfO₂ with an oxide layer of 75% Yb and 25% Ti", "family": "dipole layers between amorphous silica and largely crystalline hafnia", "design": {"dopant": "Ti", "codopant": "Yb", "share": 75}, "added_cations_1e14_per_cm2": {"Ti": 1.81, "Yb": 5.44}, "method": "Learned potentials made this structure. NEP89 quenched the two films, and PET-MAD relaxed them, and then, with every mass set to 25 u, melted the middle of the stack at 5000 K, held it at 3200 K for 4.5 ps, cooled it to 1400 K in 9 ps and then to 100 K, and relaxed it. r²SCAN in VASP at 420 eV (PAW, Γ point, dipole correction) then relaxed it for up to 12 steps, towards 0.12 eV/Å. Atoms tagged 0 stayed where the potentials put them, and those tagged 2 moved as one body. A threshold shift is the vacuum step of a blank, which is the same stack with a layer of HfO₂, less this stack's. The learned potential is poor for open 4f shells, so it melted Lu in place of Yb, and only the DFT relaxation tells the two apart. There Yb is trivalent, with its 4f electrons held in the core, so their levels are left out of the gap. Our DFT code has no PAW file of Eu, Gd or Yb with 4f in the core, so VASP calculated these cells. The undoped ones are our DFT code's.", "check_against_measurements": "This method missed its check: for six elements, differences between mean shifts were 0.32 V off, where 0.25 was allowed and predicting no change gives 0.44. That supports a large change's direction, and not its size. The other quantities are unchecked. Measured with Ti alone, in other stacks: about +0.25 V for 1 nm of its oxide (Maeng et al., Applied Physics Letters 96, 082905, 2010). No measured shift was compared for Yb.", "limits": "There is no silicon channel, gate metal or fixed charge, and the layer was put at the interface by hand. The potentials have no explicit long-range electrostatics. PET-MAD's energies favour large dipoles more than r²SCAN's do, so it probably exaggerates differences between layers. The slab's free faces can set its gap. The melt's height is fixed by an assumed volume for each oxide, which the added thickness mostly repeats.", "note": "This is one small glass. Its step scatters from glass to glass by 0.6 to 1.2 V, depending on the layer, so only the mean of many is a prediction. A state's shares are of its weight inside VASP's PAW spheres, and another division would give other shares.", "zero_of_the_shifts": "The blank only adds HfO₂ to HfO₂, which should shift nothing, yet its vacuum step lies 0.26 ± 0.05 V from that of the stack with no layer, for an unknown cause. So the zero of these shifts is unsure by about that much, and those from the blank were mostly more negative than the measured ones. This layer's mean shift is negative from the blank and positive from the stack with no layer, so the calculation doesn't show which way it moves a threshold.", "threshold_shift_of_all_cells_V": {"mean": -0.137, "standard_error": 0.068, "cells": 126, "mean_from_the_stack_with_no_layer": 0.123}, "r2SCAN": {"vacuum_step_hafnia_less_silica_eV": -1.083, "slab_gap_eV": 3.204, "highest_filled_state_shares": {"O": 0.88, "Si": 0.0, "Hf": 0.04, "Yb": 0.07, "Ti": 0.0}, "lowest_empty_state_shares": {"O": 0.11, "Si": 0.02, "Hf": 0.0, "Yb": 0.02, "Ti": 0.85}, "threshold_shift_V": -0.775, "largest_force_left_eV_per_angstrom": 0.595, "dopants": {"Ti": {"effective_coordination_number": 4.27, "oxygen_bond_angstrom": 1.855, "share_of_its_oxygens_on_Si": 0.33, "share_of_its_oxygens_on_Hf": 0.56}, "Yb": {"effective_coordination_number": 4.7, "oxygen_bond_angstrom": 2.172, "share_of_its_oxygens_on_Si": 0.43, "share_of_its_oxygens_on_Hf": 0.61}}, "Si_O_Si_bridges": 39, "oxygens_on_one_Si": 18, "O_O_bonds": 0}, "structure_from_the_learned_potentials": {"cell_angstrom": [10.5, 10.5, 29.0], "elements": "O O Si O Si O O O O O Si Si O O O O O O O Si O O Si O O O O O Si O O O O Si O Si O Si O O Si O O O Si O O O Si O Si Si Si Si Si O O O O O O O O O Si Si Si Si O Si O Si Hf O O O Hf Hf O O O O O O Hf Hf O O O O O O O O O O O O O O O Hf Hf O O Hf Hf O O Hf Hf O O O Hf O O Hf Hf Hf O Hf O O O O O Hf O O Hf Hf O Hf O O O O Hf Hf O O Hf Hf O O Yb Yb O Yb Yb Yb O Ti O O O O Yb Ti O O O O O", "tags": "000100110111100000111011001101010000010101100100101111111100111110000000112212212121222121111221222222112111122221221122112121122211211112121112111111111111111111111", "positions_angstrom": [[3.497, 2.172, 6.246], [4.709, 10.22, 8.573], [0.591, 2.062, 8.608], [7.344, 2.548, 9.309], [2.102, 1.363, 6.256], [1.678, 7.81, 5.148], [0.779, 2.018, 10.206], [3.034, 3.004, 11.072], [9.574, 1.588, 8.264], [8.584, 0.5, 10.476], [7.475, 4.121, 9.558], [9.953, 4.986, 11.001], [6.87, 4.942, 10.861], [1.025, 2.388, 5.591], [9.637, 4.157, 6.339], [4.038, 8.484, 5.8], [7.383, 0.137, 8.215], [5.687, 0.768, 6.406], [4.938, 7.342, 10.69], [2.674, 4.562, 11.188], [9.887, 6.516, 10.549], [10.448, 8.305, 8.881], [4.541, 1.001, 9.563], [9.118, 4.229, 9.797], [1.365, 6.654, 7.529], [8.922, 6.267, 7.96], [7.851, 7.835, 9.829], [2.35, 7.824, 9.801], [2.509, 8.99, 5.906], [7.225, 7.114, 12.512], [2.26, 10.498, 5.381], [3.052, 0.68, 10.147], [4.19, 7.248, 8.177], [8.236, 1.189, 9.083], [9.948, 6.637, 5.614], [6.011, 10.142, 7.548], [7.526, 5.428, 5.919], [3.729, 6.966, 9.693], [5.747, 3.474, 6.321], [0.533, 5.026, 15.497], [4.978, 2.168, 6.861], [9.287, 4.511, 12.401], [1.031, 4.584, 11.254], [4.911, 2.234, 8.504], [9.001, 5.64, 6.468], [6.239, 10.171, 13.027], [5.216, 6.1, 6.281], [1.629, 1.094, 7.805], [2.146, 1.64, 11.045], [0.963, 3.523, 7.968], [1.346, 6.393, 15.176], [9.263, 7.254, 9.23], [7.564, 1.849, 14.172], [5.418, 0.985, 12.543], [3.816, 4.887, 14.093], [3.281, 5.422, 9.97], [3.407, 3.496, 14.867], [8.231, 3.296, 14.61], [6.573, 4.87, 8.374], [2.074, 9.091, 7.459], [3.903, 1.082, 13.055], [5.478, 1.088, 10.888], [5.399, 4.994, 14.462], [6.271, 2.254, 13.214], [0.083, 8.72, 14.221], [6.244, 4.941, 6.767], [4.938, 7.596, 6.809], [1.471, 7.997, 8.454], [6.199, 8.6, 7.081], [1.042, 6.544, 5.93], [1.518, 5.007, 5.646], [0.704, 3.779, 6.366], [9.823, 9.466, 19.641], [2.09, 1.517, 16.479], [6.334, 6.524, 22.036], [9.834, 4.001, 21.847], [4.265, 1.28, 18.446], [8.084, 5.408, 22.329], [8.08, 9.288, 23.782], [8.072, 10.369, 20.172], [6.334, 3.999, 21.845], [4.523, 8.026, 16.109], [2.834, 6.523, 22.038], [1.413, 7.401, 16.434], [4.583, 5.409, 22.328], [1.082, 0.161, 22.314], [8.087, 6.849, 23.849], [2.606, 10.198, 18.106], [9.833, 1.28, 22.028], [6.875, 8.179, 16.843], [4.875, 1.838, 16.713], [4.463, 10.355, 20.192], [9.618, 5.74, 17.719], [4.581, 9.289, 23.786], [4.584, 6.848, 23.852], [2.493, 2.211, 19.268], [6.331, 9.252, 21.833], [4.582, 4.035, 23.798], [9.834, 6.526, 22.027], [4.582, 1.593, 23.843], [9.834, 9.255, 21.831], [6.334, 7.998, 23.419], [1.713, 3.517, 16.167], [3.058, 4.265, 17.541], [2.834, 9.249, 21.832], [6.329, 4.543, 19.457], [1.032, 1.246, 18.17], [1.181, 5.182, 20.066], [8.132, 5.366, 20.155], [1.083, 5.409, 22.327], [9.834, 7.996, 23.414], [1.084, 4.035, 23.799], [1.083, 1.592, 23.845], [0.681, 7.202, 13.946], [2.834, 7.998, 23.419], [2.833, 1.276, 22.027], [8.685, 1.182, 13.186], [2.793, 8.859, 16.493], [9.834, 2.742, 23.426], [6.333, 2.742, 23.425], [10.061, 10.469, 17.986], [8.657, 7.39, 16.716], [8.082, 4.035, 23.801], [1.094, 0.009, 20.151], [2.832, 3.999, 21.843], [4.516, 5.283, 20.218], [0.904, 2.478, 14.525], [4.582, 0.16, 22.313], [1.079, 6.848, 23.849], [6.333, 1.276, 22.03], [2.387, 0.938, 14.378], [2.548, 8.954, 19.782], [8.083, 1.593, 23.847], [9.94, 6.194, 19.564], [0.819, 7.911, 19.766], [0.189, 2.982, 17.498], [1.352, 9.666, 14.772], [1.082, 9.288, 23.785], [2.936, 4.168, 19.6], [8.083, 0.162, 22.313], [3.735, 10.279, 15.38], [6.028, 7.663, 19.389], [6.304, 9.515, 19.722], [2.833, 2.742, 23.423], [7.271, 0.975, 15.45], [8.14, 5.846, 15.529], [8.166, 9.811, 12.083], [5.825, 10.055, 15.846], [7.16, 3.733, 17.769], [5.154, 3.858, 16.515], [10.221, 2.529, 12.864], [7.474, 5.194, 13.652], [1.443, 1.184, 12.418], [5.28, 7.374, 17.713], [5.529, 5.605, 17.789], [5.641, 10.254, 17.995], [9.488, 8.575, 15.426], [5.008, 2.954, 19.28], [8.91, 4.032, 16.615], [6.678, 6.812, 10.901], [3.419, 5.043, 12.538], [9.941, 9.228, 12.875], [3.496, 7.861, 18.408], [2.899, 6.004, 14.845], [8.909, 7.888, 18.829]]}, "structure_after_r2SCAN": {"cell_angstrom": [10.5, 10.5, 29.0], "elements": "O O Si O Si O O O O O Si Si O O O O O O O Si O O Si O O O O O Si O O O O Si O Si O Si O O Si O O O Si O O O Si O Si Si Si Si Si O O O O O O O O O Si Si Si Si O Si O Si Hf O O O Hf Hf O O O O O O Hf Hf O O O O O O O O O O O O O O O Hf Hf O O Hf Hf O O Hf Hf O O O Hf O O Hf Hf Hf O Hf O O O O O Hf O O Hf Hf O Hf O O O O Hf Hf O O Hf Hf O O Yb Yb O Yb Yb Yb O Ti O O O O Yb Ti O O O O O", "tags": "000100110111100000111011001101010000010101100100101111111100111110000000112212212121222121111221222222112111122221221122112121122211211112121112111111111111111111111", "positions_angstrom": [[3.497, 2.172, 6.246], [4.709, 10.22, 8.573], [0.591, 2.062, 8.608], [7.344, 2.548, 9.325], [2.102, 1.363, 6.256], [1.678, 7.81, 5.148], [0.8, 2.009, 10.2], [3.071, 3.046, 10.987], [9.574, 1.588, 8.264], [8.589, 0.492, 10.468], [7.474, 4.124, 9.554], [9.957, 4.999, 10.944], [6.887, 4.97, 10.863], [1.025, 2.388, 5.591], [9.637, 4.157, 6.339], [4.038, 8.484, 5.8], [7.383, 0.137, 8.215], [5.687, 0.768, 6.406], [4.924, 7.358, 10.692], [2.673, 4.595, 11.042], [9.809, 6.54, 10.551], [10.448, 8.305, 8.881], [4.554, 0.998, 9.561], [9.116, 4.235, 9.756], [1.365, 6.654, 7.529], [8.922, 6.267, 7.96], [7.822, 7.88, 9.761], [2.342, 7.819, 9.807], [2.509, 8.99, 5.906], [7.236, 7.172, 12.474], [2.26, 10.498, 5.381], [3.076, 0.689, 10.169], [4.19, 7.248, 8.177], [8.236, 1.189, 9.083], [9.948, 6.637, 5.614], [6.011, 10.142, 7.548], [7.526, 5.428, 5.919], [3.728, 6.982, 9.679], [5.747, 3.474, 6.321], [0.42, 5.176, 15.267], [4.978, 2.168, 6.861], [9.327, 4.532, 12.36], [1.043, 4.631, 11.099], [4.911, 2.234, 8.504], [9.001, 5.64, 6.468], [6.256, 10.157, 13.053], [5.216, 6.1, 6.281], [1.629, 1.094, 7.805], [2.179, 1.685, 11.04], [0.963, 3.523, 7.968], [1.369, 6.473, 15.001], [9.244, 7.279, 9.208], [7.585, 1.856, 14.155], [5.46, 0.972, 12.493], [3.768, 4.769, 13.882], [3.311, 5.418, 9.825], [3.222, 3.336, 14.448], [8.228, 3.329, 14.529], [6.573, 4.87, 8.374], [2.074, 9.091, 7.459], [3.932, 1.06, 12.939], [5.546, 1.034, 10.849], [5.338, 4.92, 14.263], [6.304, 2.236, 13.162], [0.26, 8.85, 14.053], [6.244, 4.941, 6.767], [4.938, 7.596, 6.809], [1.471, 7.997, 8.454], [6.199, 8.6, 7.081], [1.042, 6.544, 5.93], [1.518, 5.007, 5.646], [0.704, 3.779, 6.366], [9.742, 9.71, 19.372], [2.356, 1.841, 16.514], [6.266, 6.792, 21.77], [9.766, 4.269, 21.581], [4.132, 1.525, 17.887], [8.015, 5.676, 22.063], [8.011, 9.556, 23.516], [8.009, 10.642, 19.913], [6.265, 4.267, 21.579], [4.479, 8.081, 15.874], [2.765, 6.791, 21.772], [1.497, 7.464, 16.259], [4.514, 5.677, 22.062], [1.014, 0.429, 22.048], [8.018, 7.117, 23.583], [2.444, 10.361, 17.865], [9.764, 1.548, 21.762], [6.887, 8.326, 16.542], [5.016, 2.188, 16.345], [4.352, 10.681, 19.917], [9.601, 5.908, 17.512], [4.512, 9.556, 23.52], [4.515, 7.116, 23.586], [2.446, 2.442, 19.103], [6.262, 9.52, 21.567], [4.513, 4.303, 23.532], [9.765, 6.794, 21.761], [4.513, 1.861, 23.577], [9.765, 9.522, 21.565], [6.266, 8.266, 23.153], [1.723, 3.772, 15.985], [3.08, 4.49, 17.312], [2.765, 9.517, 21.566], [6.292, 4.698, 19.32], [1.015, 1.471, 18.034], [1.137, 5.435, 19.812], [8.075, 5.634, 19.926], [1.014, 5.677, 22.061], [9.765, 8.264, 23.148], [1.016, 4.303, 23.533], [1.014, 1.86, 23.579], [0.967, 7.377, 13.736], [2.765, 8.266, 23.153], [2.764, 1.543, 21.761], [8.695, 1.184, 13.155], [2.795, 8.983, 16.329], [9.765, 3.01, 23.16], [6.264, 3.009, 23.159], [9.973, 10.786, 17.782], [8.647, 7.48, 16.478], [8.013, 4.302, 23.535], [1.005, 0.265, 19.916], [2.763, 4.267, 21.577], [4.484, 5.48, 19.989], [0.789, 2.445, 14.652], [4.513, 0.427, 22.047], [1.01, 7.115, 23.583], [6.264, 1.544, 21.764], [2.542, 1.194, 14.358], [2.486, 9.208, 19.553], [8.014, 1.86, 23.581], [9.907, 6.442, 19.337], [0.769, 8.173, 19.534], [0.255, 3.219, 17.319], [1.434, 9.835, 14.701], [1.013, 9.555, 23.519], [2.899, 4.369, 19.362], [8.014, 0.43, 22.047], [3.775, 10.487, 15.378], [6.077, 8.076, 19.165], [6.184, 9.938, 19.451], [2.764, 3.009, 23.157], [7.352, 0.95, 15.417], [8.028, 5.898, 15.367], [8.252, 9.82, 12.088], [5.869, 9.993, 15.491], [7.189, 3.948, 17.618], [5.282, 4.169, 16.447], [10.216, 2.559, 12.906], [7.461, 5.174, 13.499], [1.501, 1.374, 12.465], [5.306, 7.637, 17.55], [5.632, 5.887, 17.721], [5.481, 10.434, 17.645], [9.597, 8.556, 15.175], [4.924, 3.195, 18.861], [8.952, 4.161, 16.476], [6.68, 6.859, 10.856], [3.385, 5.165, 12.374], [10.112, 9.344, 12.697], [3.51, 8.121, 18.227], [2.839, 5.747, 14.814], [8.934, 8.11, 18.499]]}, "run_times": ["melt and quench of 2 cells with the learned potential PET-MAD, 64 runs (165 atoms): 2,220 to 6,643 s each on 4 vCPUs (AMD EPYC, Intel Xeon).", "r²SCAN relaxation in VASP, 127 runs (165 atoms): 1,233 to 15,288 s each on 16 vCPUs (AMD EPYC, Intel Xeon).", "HSE06 single point in VASP, 4 runs (165 atoms): 1,239 to 1,842 s each on 16 vCPUs (AMD EPYC, Intel Xeon)."]}